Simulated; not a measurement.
{"formula": "DyZn2", "space_group": "Imma", "property": "vacancy", "of": {"defect": "Zn vacancy", "charge": 0}, "method": {"name": "r²SCAN supercell, relaxed in a fixed cell", "program": "our DFT code", "known_error": "In 25 pure metals the vacancy's energy was 0.3 eV from the measured one on average and up to 1.1 eV off; no alloy or metallic compound was checked, and of magnetic compounds only two oxides, whose O vacancies were 0.3 and 0.9 eV too high."}, "notes": ["It is in a supercell of 48 atoms that repeats every 10.3 Å.", "Its cell was run without spin, so no moment was looked for.", "The 4f electrons of Dy are held in the core, so their moments are left out, and their number can't change beside a vacancy.", "In the compound the chemical potential of Zn is at most its element's, and wherever it is lower, the vacancy costs less by as much.", "The remaining notes are on the crystal's structure and ground state.", "Dy is calculated as trivalent, with its 4f electrons held in the core, so their moment and levels are left out. Its PAW file is pslibrary's, regenerated with an added f projector that was set by agreement with VASP."], "caution": "The crystal's structure or ground state is in some doubt; see the notes after the results.", "structure": {"cell": {"a": 4.422, "b": 7.06, "c": 7.497}, "sites": [["Dy", "4e", 0, 0.25, 0.0284], ["Zn", "8h", 0, 0.0433, 0.6659]], "relaxed_in": "r²SCAN", "starting_structure": "a calculated one from the Materials Project"}, "values": {"formation_energy_with_its_atom_put_in_its_element_eV": 1.77, "the_same_with_no_atom_moved_eV": 1.85, "element_as": "hcp Zn (space group P6_3/mmc)", "change_of_net_moment_without_4f_moments_muB": null}, "ground_state": {"method": "r²SCAN", "program": "our DFT code", "energy_above_hull_meV_per_atom": 0, "magnetic_order_without_4f_moments": "none"}, "notes_on_the_results": {"notes": ["Relaxing moves the nearest atoms: 4 Zn by 0.01 to 0.21 Å outwards; 2 Dy by 0.09 Å inwards.", "A learned potential (PET-OMat) gave DFT its first guess, and found no other low minimum by pushing the atoms around this vacancy.", "The remaining notes are on the crystal's structure and ground state.", "Learned potentials relaxed some other structures of this formula and put them higher, and DFT didn't calculate them, so one may still be lower."]}, "run_times": {"this_property": ["The learned potential PET-OMat, relaxations of a supercell with a vacancy (47 atoms, 1 defect position): 35 s on 16 vCPUs (AMD EPYC).", "Our DFT code, r²SCAN relaxation in a fixed cell, 2 runs (16 k-points, 4 steps): 43 s (48 atoms) and 66 s (47 atoms) on 16 vCPUs (Intel Xeon).", "Our DFT code, r²SCAN single point, 2 runs (6 atoms): 12 s (128 k-points) and 24 s (1,536 k-points) on 4 vCPUs (Intel Xeon).", "Our DFT code, r²SCAN single point, 2 runs (47 atoms): 21 s (16 k-points) and 3.8 min (192 k-points) on 16 vCPUs (Intel Xeon).", "Together these used 1.8 vCPU-hours.", "Its runs, timed or not, include those on the perfect crystal, but not any shared ones behind its element's energy."]}}